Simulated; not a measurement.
{"formula": "Zn3Sb4O6F6", "space_group": "I-43m", "property": "phonon spectrum", "method": {"name": "harmonic phonons by finite displacements in r²SCAN", "program": "Our DFT code for the forces and phonopy 4.13 for the interpolation, with our own scripts for the force constants and sums", "known_error": "In our tests of r²SCAN, 11 of 136 crystals with a measured structure had an imaginary mode, and in 7 crystals whose lowest mode was at 20i to 73i cm⁻¹, VASP's lay within 9 cm⁻¹ of it."}, "notes": ["The force constants are from frozen waves at 5 distinct wavevectors, on a superlattice that is at least 16 Å across.", "The LO–TO splitting is from Born charges and ε∞ found by perturbation theory in our DFT code with r²SCAN.", "The optical frequencies at Γ are without the shift of the longitudinal modes.", "The zone's boundary is listed only where a wave doubles the cell.", "The dispersion's lines are in the reciprocal axes of the conventional cell, and run from Γ up to the wave that doubles the primitive cell. A point with * is interpolated, which is least sure for the lowest branches, and can make a real mode imaginary. At ζ = 0 the longitudinal modes have their shift for that direction.", "A negative frequency is an imaginary one.", "The values leave out spin–orbit coupling.", "The remaining notes are on the crystal's structure and ground state.", "The gap in r²SCAN is typically 20 to 30% too narrow, by our tests."], "caution": "Some of these results are doubtful; see the notes after them.", "structure": {"cell": {"a": 8.167}, "sites": [["Zn", "6b", 0, 0.5, 0.5], ["Sb", "8c", 0.1608, 0.1608, 0.1608], ["O", "12e", 0.2498, 0, 0], ["F", "12d", 0.25, 0.5, 0]], "relaxed_in": "r²SCAN", "starting_structure": "a measured one from the Crystallography Open Database"}, "values": {"has_imaginary_modes": true, "most_imaginary_frequency_cm-1": -41, "most_imaginary_at": "H", "highest_frequency_cm-1": 771, "optical_frequencies_at_gamma_cm-1": [-40, -40, -40, 94, 94, 94, 100, 100, 100, 132, 132, 132, 140, 140, 140, 147, 147, 147, 177, 177, 177, 180, 180, 197, 197, 197, 239, 239, 239, 242, 242, 242, 250, 289, 297, 297, 297, 329, 329, 399, 399, 399, 480, 480, 480, 517, 517, 550, 582, 582, 582, 719, 719, 719], "highest_longitudinal_frequency_at_gamma_cm-1": 771, "frequencies_at_zone_boundary_cm-1": {"H": [-41, -41, -41, 56, 56, 56, 65, 65, 65, 118, 118, 118, 119, 119, 119, 145, 145, 145, 160, 160, 160, 177, 177, 177, 190, 190, 206, 206, 206, 223, 223, 223, 244, 244, 244, 257, 301, 301, 301, 309, 309, 396, 396, 396, 446, 480, 480, 480, 492, 492, 565, 583, 583, 583, 738, 738, 738], "N": [45, 56, 56, 58, 64, 69, 71, 72, 80, 94, 107, 113, 113, 118, 122, 134, 140, 145, 150, 154, 168, 172, 172, 182, 183, 196, 205, 208, 211, 216, 216, 231, 236, 239, 254, 265, 293, 298, 312, 324, 353, 368, 372, 380, 398, 448, 480, 510, 512, 529, 561, 583, 583, 583, 720, 729, 756]}, "dispersion_cm-1": {"(ζ, 0, 0)": {"ζ = 0": [-40, -40, -40, 0, 0, 0, 94, 94, 100, 100, 100, 110, 132, 132, 132, 140, 140, 147, 147, 147, 173, 177, 177, 180, 180, 182, 197, 197, 197, 239, 239, 242, 242, 242, 250, 263, 289, 297, 297, 317, 329, 329, 399, 399, 416, 480, 480, 508, 517, 517, 550, 582, 582, 582, 719, 719, 771], "ζ = 1/2": [-38, 35, 35, 59, 59, 72, 75, 75, 94, 94, 96, 114, 121, 126, 126, 139, 139, 152, 152, 155, 167, 171, 172, 172, 174, 191, 207, 207, 212, 219, 230, 230, 242, 242, 242, 261, 300, 300, 305, 308, 349, 354, 391, 398, 398, 480, 480, 490, 509, 519, 560, 583, 583, 583, 727, 727, 756], "ζ = 1": [-41, -41, -41, 56, 56, 56, 65, 65, 65, 118, 118, 118, 119, 119, 119, 145, 145, 145, 160, 160, 160, 177, 177, 177, 190, 190, 206, 206, 206, 223, 223, 223, 244, 244, 244, 257, 301, 301, 301, 309, 309, 396, 396, 396, 446, 480, 480, 480, 492, 492, 565, 583, 583, 583, 738, 738, 738]}, "(ζ, ζ, 0)": {"ζ = 0": [-40, -40, -40, 0, 0, 0, 94, 94, 100, 100, 100, 110, 132, 132, 132, 140, 140, 147, 147, 147, 173, 177, 177, 180, 180, 182, 197, 197, 197, 239, 239, 242, 242, 242, 250, 263, 289, 297, 297, 317, 329, 329, 399, 399, 416, 480, 480, 508, 517, 517, 550, 582, 582, 582, 719, 719, 771], "ζ = 1/4*": [8, 15, 34, 35, 35, 58, 88, 93, 95, 95, 100, 116, 125, 125, 129, 134, 139, 143, 145, 148, 157, 169, 178, 187, 188, 191, 194, 202, 205, 229, 233, 237, 239, 245, 246, 264, 295, 298, 304, 314, 341, 346, 386, 398, 403, 465, 480, 505, 517, 524, 556, 582, 583, 583, 719, 723, 765], "ζ = 1/2": [45, 56, 56, 58, 64, 69, 71, 72, 80, 94, 107, 113, 113, 118, 122, 134, 140, 145, 150, 154, 168, 172, 172, 182, 183, 196, 205, 208, 211, 216, 216, 231, 236, 239, 254, 265, 293, 298, 312, 324, 353, 368, 372, 380, 398, 448, 480, 510, 512, 529, 561, 583, 583, 583, 720, 729, 756]}, "(ζ, ζ, ζ)": {"ζ = 0": [-40, -40, -40, 0, 0, 0, 94, 94, 100, 100, 100, 110, 132, 132, 132, 140, 140, 147, 147, 147, 173, 177, 177, 180, 180, 182, 197, 197, 197, 239, 239, 242, 242, 242, 250, 263, 289, 297, 297, 317, 329, 329, 399, 399, 416, 480, 480, 508, 517, 517, 550, 582, 582, 582, 719, 719, 771], "ζ = 1/2": [57, 57, 60, 60, 60, 64, 64, 64, 77, 104, 104, 104, 119, 119, 120, 120, 120, 168, 169, 169, 175, 175, 175, 177, 177, 177, 203, 203, 203, 216, 216, 216, 237, 253, 253, 284, 295, 295, 295, 353, 353, 353, 381, 381, 381, 448, 448, 525, 525, 525, 565, 583, 583, 583, 735, 735, 735], "ζ = 1": [-41, -41, -41, 56, 56, 56, 65, 65, 65, 118, 118, 118, 119, 119, 119, 145, 145, 145, 160, 160, 160, 177, 177, 177, 190, 190, 206, 206, 206, 223, 223, 223, 244, 244, 244, 257, 301, 301, 301, 309, 309, 396, 396, 396, 446, 480, 480, 480, 492, 492, 565, 583, 583, 583, 738, 738, 738]}}, "density_of_states": {"bin_width_cm-1": 40, "percent_of_modes": [2, 10, 9, 12, 11, 11, 6, 6, 3, 6, 1, 4, 4, 2, 6, 0, 0, 0, 5, 0], "percent_imaginary": 1.0}, "mean_frequency_cm-1": null, "zero_point_energy_meV_per_atom": null, "vibrational_entropy_J_per_K_mol_atoms": null, "isochoric_heat_capacity_J_per_K_mol_atoms": null}, "ground_state": {"method": "r²SCAN", "program": "our DFT code", "energy_above_hull_meV_per_atom": 0, "magnetic_order": "none"}, "notes_on_the_results": {"notes": ["There are imaginary modes at 3 of the 5 wavevectors that were calculated. The lowest calculated mode is 41i cm⁻¹ at H. It has 54% of its kinetic energy on F, 32% on Sb and 11% on O. F moves furthest. So the crystal would distort at 0 K, unless zero-point motion prevents it. Heat can make such a structure stable, which harmonic phonons can't show.", "The sums over the modes don't count as values, since they need every mode to be real. With every imaginary mode, which is 1.0% of all, taken as a real one of the same size, the sums over the zone give a mean frequency of 270 cm⁻¹, a zero-point energy of 50.2 meV per atom, and at 298 K an entropy of 27.6 and a heat capacity of 21.0 J/(K·mol of atoms). The lowest gap in the spectrum runs from 529 to 550 cm⁻¹."]}, "run_times": {"this_property": ["Our DFT code, r²SCAN single point, 9 runs (19 atoms, 32 k-points): 14 to 19 s each on 4 vCPUs (AMD EPYC), summing to 2.6 min.", "Our DFT code, r²SCAN single point, 32 runs: from 9 s (38 atoms, 16 k-points) to 31 s (76 atoms, 2×2×2 k-mesh) on 16 vCPUs (AMD EPYC), summing to 9.5 min.", "Our DFT code, r²SCAN DFPT permittivity and Born charges with their ground state (19 atoms, 32 k-points, further k-points of its own for the field's response): 16 s on 16 vCPUs (AMD EPYC).", "phonopy, phonon spectrum and thermal properties from given force constants (19 atoms): 4 s on 4 vCPUs (Intel Xeon).", "phonopy, phonon density of states from given force constants (19 atoms): 2 s on 4 vCPUs (Intel Xeon).", "phonopy, phonon dispersion from given force constants (19 atoms): 2 s on 4 vCPUs (Intel Xeon).", "Together these used 2.8 vCPU-hours."]}}